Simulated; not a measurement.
{"formula": "Ag3InTiSe4", "space_group": "P-43m", "property": "band gap under pressure", "method": {"name": "r²SCAN+rVV10, from cells of slightly less and more volume with the shape and atoms relaxed, at 0 K", "program": "dft", "known_error": "In our tests of r²SCAN on nine mostly stiff crystals without moments, the gap's dE/d ln V was on average 1.0 eV from the measured one and its dE/dP 7 meV per GPa, though a soft crystal's error per GPa can be many times that."}, "notes": ["The remaining notes are on the crystal's structure and ground state.", "r²SCAN+rVV10 puts Cu's and Ag's filled d levels too high, so such a compound's gap is typically 0.6 to 1.1 eV too narrow, and can close."], "caution": "Some of these results are doubtful; see the notes after them.", "values": {"gap_slope_with_pressure_meV_per_GPa": 16.6, "gap_slope_with_log_volume_eV": -0.61, "least_direct_gap_slope_with_log_volume_eV": 4.42, "hydrostatic_bulk_modulus_GPa": 36.8}, "structure": {"cell": {"a": 6.29}, "sites": [["Ag", "3c", 0, 0.5, 0.5], ["In", "1a", 0, 0, 0], ["Ti", "1b", 0.5, 0.5, 0.5], ["Se", "4e", 0.2763, 0.2763, 0.2763]], "relaxed_in": "r²SCAN+rVV10", "starting_structure": "a calculated one from the Open Quantum Materials Database"}, "ground_state": {"method": "r²SCAN+rVV10", "program": "dft", "energy_above_hull_meV_per_atom": 162, "band_gap_eV": 1.47, "magnetic_order": "none"}, "notes_on_the_results": {"notes": ["With 2% less and more volume (steps of 0.02 in ln V), and the shape and atoms relaxed, the pressure changes by +0.77 and −0.70 GPa, which is a bulk modulus of 36.8 GPa.", "The r²SCAN+rVV10 gap changes by +13 meV when squeezed and by −12 meV when stretched, so dE/d ln V is −0.61 eV and dE/dP is 16.6 meV per GPa.", "The least direct gap changes by −89 meV when squeezed and by +87 meV when stretched, so its dE/d ln V is 4.42 eV and its dE/dP is −120.1 meV per GPa.", "In this method a strain lowers the structure's energy, so it is mechanically unstable, and these results are for it with its symmetry kept.", "A slope of under 1 eV in the volume is within the method's error, so even its sign is unsure."]}, "run_times": {"this_property": ["r²SCAN+rVV10 relaxation in a fixed cell, 3 runs (9 atoms, 256 k-points): from 7 s (1 step) to 11 s (3 steps) on 16 vCPUs, summing to 27 s.", "r²SCAN+rVV10 single point with band energies, 3 runs (9 atoms, 54 k-points, bands at 26 k-points): 14 to 22 s each on 4 vCPUs (AMD EPYC), summing to 51 s.", "Together these used 11 vCPU-minutes."]}}